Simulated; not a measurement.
{"formula": "TbAsS", "space_group": "Pnma", "property": "a calculation that gave no result", "of": {"calculation": "a search for hops corrected by DFT", "settings": {"ion": "S", "by": "interstitial", "directions": 1}}, "method": {"name": "a search for hops corrected by DFT, for the crystal as relaxed in r²SCAN", "program": "UPET 0.3.1, and our DFT code"}, "notes": ["The remaining notes are on the crystal's structure and ground state.", "Tb is calculated as trivalent, with its 4f electrons held in the core, so their moment and levels are left out. Its PAW file is pslibrary's, regenerated with an added f projector that was set by agreement with VASP."], "caution": "The crystal's structure or ground state is in some doubt; see the notes after the results.", "structure": {"cell": {"a": 17.026, "b": 3.822, "c": 3.862}, "sites": [["Tb", "4c", 0.1456, 0.25, 0.2336], ["As", "4c", 0.0015, 0.25, 0.7145], ["S", "4c", 0.313, 0.25, 0.2363]], "relaxed_in": "r²SCAN", "starting_structure": "a calculated one from the Open Quantum Materials Database"}, "ground_state": {"method": "r²SCAN", "program": "our DFT code", "energy_above_hull_meV_per_atom": 0, "magnetic_order_without_4f_moments": "none"}, "notes_on_the_results": {"notes": ["No barrier is given for interstitial S, since DFT didn't settle the saddle in 10 steps from the learned potential's structure. The search ran in the learned potential PET-OMat, in a supercell of 96 atoms that repeats every 10.9 Å, with the crystal's lattice held. The interstitial is neutral, since the crystal is a metal. As the potential relaxes it in this supercell, without DFT, the interstitial can rest in several forms. Form A is at (0.07, 0.75, 0.07), with 1 As at 2.16 Å, 2 Tb at 2.59 Å and 1 S at 2.56 Å. Form B, which is 0.03 eV higher, is at (0.07, 0.75, 0.43), with 1 As at 2.16 Å, 2 Tb at 2.59 Å and 1 S at 2.55 Å. Form C, which is 0.06 eV higher, is at (0.07, 0.07, 0.75), with 1 As at 2.16 Å, 2 Tb at 2.60 Å and 1 S at 2.54 Å. Form D, which is 0.38 eV higher, is at (0.04, 0.20, 0.26), with 4 As at 2.29 to 2.46 Å and 1 Tb at 2.63 Å. In r²SCAN, form A is the lowest, and form B is 0.07 eV higher, form C is 0.12 eV higher and form D is 0.45 eV higher. Energies are counted from the interstitial's lowest form, and the potential's values, in the same supercell, are in brackets. Those values, all of the potential's other figures below and the lengths of the hops come from structures that the potential relaxed and DFT didn't. The interstitial's hop calculated in r²SCAN is one from form A to form D, of 1.98 Å, with its saddle at 1.05 eV (0.41). DFT's steps broke off before they had settled the saddle at 1.05 eV, so that energy is only the last step's, and is no result. The potential's own energies, on structures that it relaxed and DFT didn't, give 0.41 eV in this supercell. Taken as they stand, DFT's give a path along b at 1.05 eV. That figure comes from a run that broke down, so it is no result. In the supercell the potential has 0.41 eV for the saddle that limits its own easiest path, and on the same structures, with no atom moved, a second potential, MACE-MPA-0, has 0.58 eV.", "The remaining notes are on the crystal's structure and ground state.", "Only estimates put some other structures of this formula higher, so one may still be lower. They rest on stored DFT results in VASP's r²SCAN, shifted by a fit to the scale of our DFT code's r²SCAN. Only the shift depends on structures that a learned potential relaxed.", "The ground state's bands, in r²SCAN, touch or overlap only slightly, and that functional can close a real gap."]}, "run_times": {"this_calculation": ["The learned potential PET-OMat, relaxations and nudged elastic bands for an interstitial's hops, then single points of the smaller cell in MACE-MPA-0 (97 atoms, at least 20 paths, minima and saddles relaxed again with 289 atoms): 3.2 h on 16 vCPUs (AMD EPYC).", "The learned potential PET-OMat, finite-difference Hessian to precondition DFT's steps, 5 runs (97 atoms): 51 to 73 s each on 4 vCPUs (Intel Xeon), summing to 5.0 min.", "Our DFT code, r²SCAN single point, 25 runs (97 atoms, 32 k-points): 2.2 to 7.4 min each on 16 vCPUs, summing to 1.9 h.", "Together these used 81 vCPU-hours."]}}